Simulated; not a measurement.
{"formula": "SrMnF4", "space_group": "Cmc2_1", "property": "orbital make-up of the electronic states", "method": {"name": "r²SCAN+U (U = 1.7 eV on Mn), with Löwdin's projections of the states", "program": "our DFT code", "known_error": "In our tests on eleven compounds of Cr to Ni, VASP's U, which acts on other orbitals than our DFT code's, gave the d states 1 to 9 points more of the valence edge, in one made the lowest empty state another band's, and moved the d states' centre up by up to 0.4 eV and the anion's p down by up to 0.6 in the five where those were compared, while another choice of orbitals often changes a share by 10 to 60% of itself."}, "notes": ["Our DFT code projects the states on free atoms' orbitals, made orthogonal by Löwdin's method, and our own script averages over energy, so counts and shares are approximate.", "A shell's centre is the mean energy of the middle 80% of its filled states, over all its element's atoms, and its marks are the means around their 10% and 90% points. Its count includes its share of the bonds, so a formally empty shell has one too.", "What a shell has below the lowest energy that is counted, as in the 2s bands of N, O and F, is left out, so its count can be short.", "Energies are from the valence-band top, and states are counted down to −12 eV. A shell may have gaps between its marks, so its centre is a mean and needn't be a level. Weight in a distant band can pull a mark far out, and the centre too.", "The U lowers the filled states of the shell that it acts on and raises the empty ones, so these figures depend on its size.", "The shares of the highest filled and the lowest empty state are means over any states that are degenerate with them. Those within 0.3 eV can differ, since a flatter band nearby can outweigh that state.", "The empty d shell of Sr is projected on for the shares, and not for the counts.", "The d shell of Sr is wide enough to take in part of the neighbours' states, so its weight in the filled states can be too high.", "The remaining notes are on the crystal's structure and ground state.", "In our tests on five chlorides and bromides, the gap in r²SCAN with a U was up to 1.5 eV too narrow. We have tested no fluoride, whose gap may be several eV too narrow.", "r²SCAN+U can choose the wrong magnetic order, or give one to a crystal that really has none."], "caution": "Some of these results are doubtful; see the notes after them.", "structure": {"cell": {"a": 4.103, "b": 15.217, "c": 5.642}, "sites": [["Sr", "4a", 0, 0.1703, 0], ["Mn", "4a", 0, 0.4166, 0.054], ["F", "4a", 0, 0.0932, 0.5908], ["F", "4a", 0, 0.296, 0.2643], ["F", "4a", 0, 0.3269, 0.7721], ["F", "4a", 0, 0.4568, 0.4256]], "relaxed_in": "r²SCAN+U (U = 1.7 eV on Mn)", "starting_structure": "a guess, made by putting other elements into a known structure and scaling its cell"}, "values": {"filled_shells": {"Mn 3d": {"electrons_per_atom": 5.2, "centre_eV": -1.65, "lower_mark_eV": -5.1, "upper_mark_eV": -0.1}, "F 2p": {"electrons_per_atom": 5.8, "centre_eV": -4.15, "lower_mark_eV": -5.4, "upper_mark_eV": -3.0}}, "shares_within_0.3_eV_of_the_valence_band_top_percent": {"Mn 3d": 71, "F 2p": 26, "the rest": 2}, "shares_within_0.3_eV_of_the_conduction_band_bottom_percent": {"Sr 4d": 9, "F 2p": 3, "Mn 3d": 1, "the rest": 87}, "shares_of_the_highest_filled_state_percent": {"Mn 3d": 71, "F 2p": 26, "the rest": 2}, "shares_of_the_lowest_empty_state_percent": {"Sr 4d": 8, "F 2p": 2, "Mn 3d": 1, "the rest": 89}}, "ground_state": {"method": "r²SCAN+U", "program": "our DFT code", "energy_above_hull_meV_per_atom": 39, "magnetic_order": "antiferromagnetic"}, "notes_on_the_results": {"notes": ["The rest of the states lies in shells that aren't named, such as most elements' outer s, or in no orbital, as between the atoms. At the conduction-band bottom it is so large that the named shells are a poor description. Most metals' empty p shells aren't projected on, so their neighbours' counts and shares take in part of that weight.", "The remaining notes are on the crystal's structure and ground state.", "Another structure of this formula, one from Alexandria in space group I4_1/a, lies 9 meV per atom below the crystal."]}, "run_times": {"this_property": ["Our DFT code, r²SCAN+U single point with density of states, 2 runs (24 atoms, 80 k-points, 560-point k-mesh for the density of states, spin-polarised): 2.5 to 2.6 min each on 16 vCPUs (AMD EPYC).", "Of these, the runs added for the analysis of the shells (methods run: r²SCAN+U) used 40 vCPU-minutes.", "Of these, the runs added for the analysis of the band edges (methods run: r²SCAN+U) used 42 vCPU-minutes.", "A calculation may also rest on runs that weren't added for it."]}}